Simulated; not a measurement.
{"formula": "Sc", "space_group": "P6_3/mmc", "property": "the elastic constants, and the bulk, shear and Young's moduli", "method": {"name": "small strains, starting from the crystal as relaxed in r²SCAN+D4", "program": "our DFT code", "run_in": "r²SCAN+D4", "as_run": ["Our DFT code strained the relaxed crystal, in r²SCAN+D4."], "in_general": "The cell is strained slightly along each independent direction, its atoms are relaxed, and the elastic constants are read from the stresses, in the ground state's own method and magnetic order. The moduli are Hill's means for a dense polycrystal at 0 K. They say how a perfect crystal gives at first, and nothing of when it yields or breaks. Our DFT code, VASP or ABINIT gives the forces and stresses, and our own scripts fit the constants to them. Outside our DFT code they also relax the atoms, and they correct VASP's stress for its cutoff."}, "notes": ["Our DFT code strained the relaxed crystal, in r²SCAN+D4."], "structure": {"cell": {"a": 3.277, "c": 5.316}, "sites": [["Sc", "2c", "1/3", "2/3", 0.25]], "relaxed_in": "r²SCAN+D4", "starting_structure": "a measured one from the Crystallography Open Database"}, "values": {"bulk_modulus_in_GPa": 58, "shear_modulus_in_GPa": 38, "Young's_modulus_in_GPa": 93}, "notes_on_the_results": {"notes": ["Elastic constants in GPa (atoms relaxed under strains of about 2%, x along a and y in the plane of a and b): C₁₁ = 111, C₁₂ = 44.2, C₁₃ = 21.5, C₃₃ = 126, C₄₄ = 35.8.", "A polycrystal, by Hill's mean: bulk modulus 58.0 GPa, shear modulus 37.7 GPa, Young's modulus 92.9 GPa, Poisson's ratio 0.23.", "A scan of these strained cells with the program dftd4 found no sharp step in D4."]}, "run_times": {"this_calculation": ["Our DFT code, r²SCAN+D4 relaxation in a fixed cell for the elastic constants, 5 runs (2 atoms, 10,000 k-points, spin-polarised): from 9 s (1 step) to 3.4 min (4 steps) on 16 vCPUs, summing to 5.0 min.", "dftd4, D4 dispersion coefficients under strain (2 atoms): 1 s on 4 vCPUs (AMD EPYC).", "Together these used 79 vCPU-minutes."]}}